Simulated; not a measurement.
{"formula": "LiSrC3O3N3", "space_group": "C2/c", "property": "relaxed structure and formation energy", "method": {"name": "r²SCAN", "program": "dft", "known_error": "On compounds other than oxides and halides in our tests, it missed measured formation enthalpies by 0.06 eV per atom and volumes by 1.6% on average. Its competing phases and elements may have used any of our builds. Put on one zero, their energies agreed within 0.13 meV per atom in nine of ten, but about one magnetic run in fifty ended in another state."}, "notes": ["A learned potential took the relaxation's first steps, and DFT finished it. No distortion of lower symmetry was looked for, except any that an order of spins or orbitals brings, so the crystal may be unstable against one.", "The hull is built from a list of measured and predicted phases of these elements, in the same method. Most of those were relaxed by a learned potential and then loosely by DFT, which in a few left the potential's cell as it was.", "A label such as C1 counts that element's sites, in the structure's order.", "Our list of phases has no other structure of this formula, so none was compared.", "The gap in r²SCAN is typically 20 to 30% too narrow, by our tests."], "values": {"formation_energy_eV_per_atom": -1.309, "energy_above_hull_meV_per_atom": 0, "cohesive_energy_eV_per_atom": 5.77, "band_gap_eV": 4.73, "gap_is_direct": false, "least_direct_gap_eV": 4.75, "density_g_per_cm3": 3.05, "volume_Å3_per_atom": 10.93, "magnetic_order": "none", "dimensions_of_bonding": 3, "is_polar": false, "nearest_neighbours_Å": {"C–O": 1.28, "C–N": 1.34, "Li–O": 1.92, "Sr–O": 2.62}, "neighbours": {"Li": "3 O (1 at 1.92, 1 at 1.93 and 1 at 1.95 Å) and 1 N at 2.13 Å [LiO₃N tetrahedron, angles 96 to 123°]", "Sr": "6 O at 2.62 to 2.85 Å and 3 N (1 at 2.63, 1 at 2.69 and 1 at 2.86 Å)", "C1, C2 and C3": "1 O at 1.28 to 1.29 Å and 2 N at 1.34 to 1.36 Å", "O1, O2 and O3": "1 C at 1.28 to 1.29 Å, 1 Li at 1.92 to 1.95 Å and 2 Sr at 2.62 to 2.85 Å", "N1 and N3": "2 C at 1.34 to 1.35 Å (117° apart) and 1 Sr at 2.63 to 2.69 Å", "N2": "2 C at 1.36 Å (116° apart), 1 Li at 2.13 Å and 1 Sr at 2.86 Å"}, "shortest_distances_of_other_pairs_Å": {"Sr–C": 3.08, "Li–Sr": 3.32, "Li–Li": 3.68}, "lowest_mixture_of_other_formulas": [{"formula": "SrC2O2N2", "space_group": "R3c", "share_of_atoms": 0.636, "formation_energy_eV_per_atom": -1.367}, {"formula": "Li2CO3", "space_group": "C2/c", "share_of_atoms": 0.182, "formation_energy_eV_per_atom": -2.024, "structure_is_from": "the Materials Project"}, {"formula": "Li2CN2", "space_group": "I4/mmm", "share_of_atoms": 0.076, "formation_energy_eV_per_atom": -0.765, "structure_is_from": "the Materials Project"}, {"formula": "N2", "space_group": "Pa-3", "share_of_atoms": 0.061, "formation_energy_eV_per_atom": -0.016, "structure_is_from": "the Materials Project"}, {"formula": "C", "share_of_atoms": 0.045}], "energy_above_that_mixture_meV_per_atom": -12}, "measured": ["Measured at an unlisted temperature: a = 11.662 Å, b = 6.807 Å, c = 12.447 Å and β = 103.09° (Kalmutzki et al., Dalton Transactions, 2013; COD 7023206). The relaxed volume is 0.1% smaller. In the measured cell, the relaxed fractional coordinates put every atom within 0.03 Å of its measured place.", "Measured: volume 10.94 Å³/atom (293 K, diffraction)."], "structure": {"cell": {"a": 11.679, "b": 6.806, "c": 12.407, "beta": 102.87}, "sites": [["Li", "8f", 0.1471, 0.132, 0.0729], ["Sr", "8f", 0.1691, 0.1026, 0.3439], ["C", "8f", 0.0203, 0.2126, 0.6273], ["C", "8f", 0.0786, 0.4669, 0.1518], ["C", "8f", 0.1162, 0.4617, 0.9148], ["O", "8f", 0.042, 0.0277, 0.6392], ["O", "8f", 0.164, 0.3435, 0.1784], ["O", "8f", 0.2221, 0.4758, 0.4471], ["N", "8f", 0.0324, 0.4012, 0.381], ["N", "8f", 0.093, 0.2659, 0.915], ["N", "8f", 0.1082, 0.3414, 0.6582]], "relaxed_in": "r²SCAN", "before_relaxation": {"source": "a measured one from the Crystallography Open Database", "space_group": "C2/c", "cell": {"a": 11.662, "b": 6.807, "c": 12.447, "beta": 103.09}, "sites": [["Li", "8f", 0.1467, 0.1312, 0.0738], ["Sr", "8f", 0.1698, 0.1018, 0.344], ["C", "8f", 0.0195, 0.2153, 0.6275], ["C", "8f", 0.0787, 0.4661, 0.1523], ["C", "8f", 0.1161, 0.4641, 0.9145], ["O", "8f", 0.0411, 0.029, 0.6391], ["O", "8f", 0.1642, 0.3426, 0.179], ["O", "8f", 0.2223, 0.4733, 0.4474], ["N", "8f", 0.0328, 0.4002, 0.3807], ["N", "8f", 0.0936, 0.2675, 0.915], ["N", "8f", 0.1083, 0.3414, 0.6591]]}}, "notes_on_the_results": {"notes": ["Through its 3 O and 1 N, Li shares edges with 2 Sr, and corners with 3 Sr and 5 C. Through its 6 O and 3 N, Sr shares edges with 2 Li, 2 Sr and 3 C, and corners with 3 Li, 2 Sr and 6 C. Through their 1 O and 2 N, C1 and C3 each share an edge with 1 Sr, and corners with 2 Li, 2 Sr and 2 C (C–N–C 116 to 117°). Through its 1 O and 2 N, C2 shares an edge with 1 Sr, and corners with 1 Li, 2 Sr and 2 C (C–N–C 117°).", "The formation energy is relative to bcc Li, fcc Sr (ferromagnetic in r²SCAN, unlike the real metal; the moments lower that metal by about 8 meV per Sr atom), graphite, O₂ molecules and N₂ molecules.", "The relaxed crystal is itself among the listed phases, and the Materials Project or the COD lists a sample in its space group.", "No moments survive from a start with parallel spins.", "The band gap is indirect, from Γ to a point near k = (0.01, 0.49, −0.01). The least direct gap lies at a point near k = (0, 0.5, 0). Here k is in the reciprocal axes of the conventional cell."]}, "run_times": {"relaxation_and_ground_state": ["The learned potential PET-MAD, first guess at the structure, which DFT may not use (44 atoms): 26 s on 4 vCPUs (AMD EPYC).", "r²SCAN single point, 2 runs (44 atoms): 15 s (24 k-points, spin-polarised) and 18 s (96 k-points) on 16 vCPUs (AMD EPYC).", "r²SCAN relaxation (44 atoms, 24 k-points, 6 steps): 14 s on 16 vCPUs (AMD EPYC).", "r²SCAN single point with band energies, 3 runs (44 atoms, 24 k-points): from 10 s (bands at 15 k-points) to 20 s (bands at 55 k-points) on 16 vCPUs (AMD EPYC), summing to 46 s.", "Together these used 27 vCPU-minutes."]}}